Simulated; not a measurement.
{"formula": "CaAu2Sn3", "space_group": "C2/m", "property": "Mössbauer parameters", "of": {"nucleus": "197Au"}, "method": {"name": "r²SCAN", "program": "dft", "known_error": "Those of linear gold(I) were 11 to 38% too small, and those of square-planar gold(III) up to 1.9 mm/s off, most of all where the measured one is near zero."}, "notes": ["Spin–orbit coupling is left out, which can move the gradients at and beside Au and Sn. In our tests it moved some heavy elements' by next to nothing, and Bi's in Bi₂Se₃ by over half.", "The line was fitted to shifts from −1.47 to +2.45 mm/s, so one outside that range may be further off.", "The remaining notes are on the crystal's structure and ground state.", "r²SCAN puts grey tin, the reference for Sn, about 0.1 eV per atom too far below white tin, the metal (against the real difference in Mehl et al., arXiv:2010.07168). So a metal's formation energy can be about 0.1 eV too high for each Sn atom, as our fit to measured intermetallics also finds, with a wide scatter. That changes its energy above the hull only where elemental Sn is a competing phase."], "values": {"sites": {"Au1": {"isomer_shift_mm_per_s": null, "quadrupole_splitting_mm_per_s": 1.27, "Vzz_1e21_V_per_m2": 11.9, "asymmetry": 0.03, "Vzz_axis": "at 55° to its shortest bond (to Sn)"}, "Au2": {"isomer_shift_mm_per_s": null, "quadrupole_splitting_mm_per_s": -1.74, "Vzz_1e21_V_per_m2": -16.0, "asymmetry": 0.4, "Vzz_axis": "towards a neighbouring Au"}}}, "structure": {"cell": {"a": 16.775, "b": 4.416, "c": 8.656, "beta": 113.9}, "sites": [["Ca", "4i", 0.1186, 0, 0.1252], ["Au", "4i", 0.2041, 0, 0.6615], ["Au", "4i", 0.4913, 0, 0.1544], ["Sn", "4i", 0.0374, 0, 0.6811], ["Sn", "4i", 0.3142, 0, 0.1375], ["Sn", "4i", 0.3407, 0, 0.5553]], "relaxed_in": "r²SCAN", "starting_structure": "a calculated one from the Alexandria database"}, "ground_state": {"method": "r²SCAN", "program": "dft", "energy_above_hull_meV_per_atom": 55, "magnetic_order": "none"}, "notes_on_the_results": {"notes": ["The parameters are for atoms at rest. Velocities are for the γ ray of 77.3 keV. The splitting has the sign of eQVzz, for the ground level's tabulated quadrupole moment Q of +547 mb (Stone, IAEA, INDC(NDS)-0833, 2021). A site's number counts its element's sites in the structure's order.", "At Au1 the isomer shift comes out as +3.46 mm/s.", "At Au2 the isomer shift comes out as +3.54 mm/s.", "By Löwdin's projections in the DFT code, Au1's d orbitals hold 9.60 electrons, and dxy + dx²−y² − (dxz + dyz)/2 − dz² is −0.06, with z along the axis of Vzz; Au2's d orbitals hold 9.63 electrons, and dxy + dx²−y² − (dxz + dyz)/2 − dz² is −0.03, with z along the axis of Vzz. These counts move charge from anions to cations, so they compare only between sites with like neighbours, and to about 0.03 electron. A positive imbalance makes Vzz more positive, but uneven p orbitals, which aren't counted, often outweigh it.", "The isomer shift is against a source in Pt, from the density at the nucleus by a straight line that is fitted to the measured shifts of 12 sites. It misses those by nearly a fifth of their range, so the shift isn't given as a value."]}, "run_times": {"this_property": ["r²SCAN single point with electric field gradients (12 atoms, 768 k-points): 82 s on 16 vCPUs (Intel Xeon).", "r²SCAN single point with electric field gradients on a coarser k-mesh as a check (12 atoms, 384 k-points): 97 s on 4 vCPUs (Intel Xeon).", "r²SCAN single point (12 atoms, 384 k-points): 30 s on 16 vCPUs (AMD EPYC).", "Together these used 36 vCPU-minutes."]}}